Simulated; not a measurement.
{"material": "Hf0.5Zr0.5O2 with La on 6.25% of the cation sites and compensating vacancies on 1.56% of the O sites, as a (111) film at -2% biaxial strain", "wanted": "its permittivity, stiffness and piezoelectric constants", "series": ["Hf0.5Zr0.5O2 with 2 X on cation sites and 1 anion vacancy, in a cell of 32 formula units, as a (111) film at -2% strain: the element X changes", "Hf0.5Zr0.5O2 with 2 La on cation sites and 1 anion vacancy, in a cell of 32 formula units, as a (111) film: the strain changes", "Fluorite oxides with 2 La on cation sites and 1 anion vacancy, in a cell of 32 formula units, as a (111) film at -2% strain: the host changes", "Hf0.5Zr0.5O2 with 2n La on cation sites and n anion vacancies, in a cell of 32 formula units, as a (111) film at -2% strain: the number n changes"], "method": "Plane-wave PAW DFT in our DFT code, at 0 K, in a neutral periodic cell of 32 formula units, Hf15Zr15La2O63, with a smooth cutoff centred at 570 eV (510 in HSE06). Structures were searched with the learned potential PET-MAD, and relaxed on the forces of r²SCAN+rVV10. The cations are in one fixed quasi-random arrangement. Vacancies and guest anions are on the lowest sites that a search of each stress-free phase found. The search for the tetragonal phase leans against forms in which Hf and Zr lose their eighth bond, so such a form can lie lower. The film is a bulk cell with no surfaces, whose plane is held at this strain from the same composition's stress-free polar phase (positive is tensile). It can stretch and shear out of that plane. The other phases are clamped to that plane, each in the lowest of the orientations that fit it best. One that wasn't found may last in an orientation that fits less well. Values in r²SCAN, PBEsol and LDA are each relaxed again in that functional, on its own lattice. Gaps are between the last filled and the first empty level on four k-points that include Γ, after a search for lower electronic states, and HSE06's are on the r²SCAN+rVV10 structures. Optical permittivities and Born charges are by perturbation theory, on k-points that our DFT code refines. The ions' harmonic response, the stiffness and the Berry phases are by finite differences on the k-point (¼, ¼, ¼).", "definitions": "Permittivities are relative and at fixed strain, stiffnesses are at fixed field, and piezoelectric constants are the proper ones. All are those of one domain, with no part from moving walls, hopping defects or a change of phase. Axes 1, 2 and 3 are x, y and z, which lie along or near each cell's a, b and c. In the polar phase a is the long axis, and c points along the polarisation as counted from the fluorite structure. The tetragonal phase has a cell like the fluorite's, and its fourfold axis is that of its largest shift, which is usually a. d33f is along the normal of the film, with the plane across it clamped. A mean is a third of the trace. Stiffnesses are the slopes of the stress in the strained state, and C13 is that of σ3. The effective polar frequency is that at which one vibration with all the Born charges' strength would give the ions' part of the permittivity. The shifts are means along axis 3, for a field or a strain along it, and linearity is tested only there. Coordinations are Hoppe's effective ones.", "known_errors": ["Mean errors of r²SCAN+rVV10 against measurements at room temperature, with marks that were set beforehand: monoclinic and polar fluorites' static permittivity, 17% on 4 values (mark 25%); bulk yttria-stabilised zirconia's static permittivity, 21% on 4 values (mark 20%) and 44% on 1 change with doping, which misses; doped tetragonal and cubic films' static permittivity, 41% on 6 values (mark 25%), which misses; yttria-stabilised zirconia's optical permittivity, 9% on 1 value (mark 10%).", "For HfO2 and its alloys alone, the sizes were off by these amounts: static permittivity −31 to +145% (8 values).", "For ZrO2 and its alloys alone, the sizes were off by these amounts: static permittivity −11 to +27% (6 values); optical permittivity +9% (1 value).", "Laboratories differ by up to about half on these permittivities. Stiffnesses, piezoelectric constants, strained films and uncompensated vacancies weren't checked against measurements.", "Against denser k-meshes, in one or two doped cells, the semilocal permittivities, stiffnesses and e33 moved by 0.2% at most, and the shears' e by under 2%, but the one k-point splits tetragonal HfO2's two equal principal values by up to 6%.", "In 16 polar cells VASP, along our DFT code's patterns of shifts, differed on average by 2.9% in the ions' part of ε33, 3.7% in e33 and 0.6% in C33.", "In 3 doped hafnias, the standard deviation between two or three quasi-random arrangements was 0 to 2% in the monoclinic phase's mean static permittivity, 1 to 5% in the polar one's, 18 to 39% in the tetragonal one's and 7 to 43% in e33.", "In 5 doped zirconias, the standard deviation between two or three quasi-random arrangements was 0 to 1% in the monoclinic phase's mean static permittivity, 1 to 10% in the polar one's, 2 to 7% in the tetragonal one's and 3 to 32% in e33."], "doubts": ["Some of these results are doubtful; see the notes after them."], "phases": {"polar orthorhombic (Pca2₁)": {"mean_static_permittivity": {"r²SCAN+rVV10": 24.6, "r²SCAN": 24.0, "PBEsol": 25.0, "LDA": 23.3}, "static_permittivity_normal_to_the_film": {"r²SCAN+rVV10": 28.0, "r²SCAN": 26.1, "PBEsol": 27.1, "LDA": 24.5}, "static_permittivity_11_22_33": {"r²SCAN+rVV10": [23.9, 23.8, 26.0], "r²SCAN": [21.1, 24.6, 26.4], "PBEsol": [21.9, 25.7, 27.3], "LDA": [20.5, 24.0, 25.4]}, "mean_optical_permittivity": {"r²SCAN+rVV10": 4.87, "r²SCAN": 4.83, "PBEsol": 5.28, "LDA": 5.3}, "e33_C_per_m2": {"r²SCAN+rVV10": -2.24, "r²SCAN": -1.49, "PBEsol": -1.65, "LDA": -2.21}, "e31_C_per_m2": {"r²SCAN+rVV10": -1.25, "r²SCAN": -1.27, "PBEsol": -1.0, "LDA": -0.81}, "e32_C_per_m2": {"r²SCAN+rVV10": -2.27, "r²SCAN": -1.74, "PBEsol": -1.73, "LDA": -1.76}, "e15_C_per_m2": {"r²SCAN+rVV10": -0.85, "r²SCAN": -0.18, "PBEsol": -0.1, "LDA": -0.18}, "e24_C_per_m2": {"r²SCAN+rVV10": 0.64, "r²SCAN": 0.67, "PBEsol": 0.72, "LDA": 0.78}, "d33f_pm_per_V": {"r²SCAN+rVV10": -15.5, "r²SCAN": -6.51, "PBEsol": -6.28, "LDA": -5.24}, "C11_C22_C33_GPa": {"r²SCAN+rVV10": [395, 338, 354], "r²SCAN": [377, 377, 384], "PBEsol": [378, 365, 368], "LDA": [412, 374, 366]}, "C23_C13_C12_GPa": {"r²SCAN+rVV10": [105, 128, 156], "r²SCAN": [131, 125, 153], "PBEsol": [129, 131, 158], "LDA": [135, 149, 178]}, "C44_C55_C66_GPa": {"r²SCAN+rVV10": [88, 72, 109], "r²SCAN": [84, 77, 110], "PBEsol": [79, 75, 107], "LDA": [88, 85, 121]}, "gap_eV": {"r²SCAN+rVV10": 4.0, "r²SCAN": 4.18, "PBEsol": 3.69, "LDA": 3.47, "HSE06": 5.08}, "lattice_constants_A": {"r²SCAN+rVV10": [5.233, 5.035, 5.09], "r²SCAN": [5.25, 5.055, 5.112], "PBEsol": [5.224, 5.038, 5.091], "LDA": [5.176, 4.99, 5.04]}, "what_explains_them_in_r²SCAN+rVV10": {"angles_deg": [88.3, 88.4, 88.6], "volume_per_cation_site_A3": 33.49, "density_g_per_cm3": 8.261, "by_element": {"La": {"coordination": 6.6, "bond_A": 2.384, "bader_charge_e": 2.13, "mean_born_charge_e": 4.32, "shift_against_O_pm_per_MV_per_cm": 0.7, "shift_against_O_pm_per_percent_of_strain": -0.8}, "Hf": {"coordination": 6.7, "bond_A": 2.119, "bader_charge_e": 2.72, "mean_born_charge_e": 5.23, "shift_against_O_pm_per_MV_per_cm": 0.86, "shift_against_O_pm_per_percent_of_strain": -1.33}, "Zr": {"coordination": 6.5, "bond_A": 2.127, "bader_charge_e": 2.68, "mean_born_charge_e": 5.29, "shift_against_O_pm_per_MV_per_cm": 0.96, "shift_against_O_pm_per_percent_of_strain": -2.0}, "O": {"coordination": 3.3, "bond_A": 2.127, "bader_charge_e": -1.35, "mean_born_charge_e": -2.64}}, "mean_stress_in_the_plane_GPa": -7.5, "anions'_mean_polar_shift_A": 0.282, "vacancies'_and_guest_anions'_sites": [{"what": "anion vacancy", "bonded_sites": ["Hf", "La", "Zr"], "nearest_dopant_A": 2.0}], "effective_polar_frequency_per_cm": 293, "ions'_part_of_the_permittivity_33": {"linear": 21.2, "between fields of ±1 MV/cm": 21.4}, "with_the_ions_clamped": {"e33_C_per_m2": 0.61, "C33_GPa": 446}, "ions'_part_of_e33_C_per_m2": {"linear": -2.85, "between strains of ±0.5%": -3.05}}}, "tetragonal (P4₂/nmc)": {"orientation": "It has its fourfold axis at about 55° to the film's normal.", "mean_static_permittivity": {"r²SCAN+rVV10": 27.5, "r²SCAN": 30.0, "PBEsol": 29.3, "LDA": 28.6}, "static_permittivity_normal_to_the_film": {"r²SCAN+rVV10": 26.5, "r²SCAN": 30.3, "PBEsol": 27.7, "LDA": 27.2}, "static_permittivity's_principal_values": {"r²SCAN+rVV10": [19.5, 29.3, 33.6], "r²SCAN": [19.1, 31.7, 39.2], "PBEsol": [20.3, 30.8, 36.7], "LDA": [20.8, 29.9, 35.3]}, "mean_optical_permittivity": {"r²SCAN+rVV10": 4.82, "r²SCAN": 4.77, "PBEsol": 5.22, "LDA": 5.27}, "gap_eV": {"r²SCAN+rVV10": 4.52, "r²SCAN": 4.52, "PBEsol": 4.0, "LDA": 4.03, "HSE06": 5.66}, "lattice_constants_A": {"r²SCAN+rVV10": [5.243, 5.111, 5.105], "r²SCAN": [5.277, 5.129, 5.121], "PBEsol": [5.24, 5.11, 5.101], "LDA": [5.165, 5.059, 5.055]}, "share_of_Hf_and_Zr_with_eight_bonds_of_those_that_vacancies_allow": {"r²SCAN+rVV10": 0.34, "r²SCAN": 0.23, "PBEsol": 0.3, "LDA": 0.46}, "what_explains_them_in_r²SCAN+rVV10": {"angles_deg": [87.3, 88.2, 87.7], "volume_per_cation_site_A3": 34.12, "density_g_per_cm3": 8.109, "by_element": {"La": {"coordination": 7.4, "bond_A": 2.434, "bader_charge_e": 2.15, "mean_born_charge_e": 4.24, "shift_against_O_pm_per_MV_per_cm": 0.95}, "Hf": {"coordination": 6.5, "bond_A": 2.127, "bader_charge_e": 2.72, "mean_born_charge_e": 5.19, "shift_against_O_pm_per_MV_per_cm": 1.14}, "Zr": {"coordination": 6.4, "bond_A": 2.134, "bader_charge_e": 2.68, "mean_born_charge_e": 5.3, "shift_against_O_pm_per_MV_per_cm": 1.25}, "O": {"coordination": 3.3, "bond_A": 2.14, "bader_charge_e": -1.36, "mean_born_charge_e": -2.63}}, "mean_stress_in_the_plane_GPa": -1.9, "anions'_mean_tetragonal_shift_along_a_b_c_A": [0.25, 0.04, 0.01], "vacancies'_and_guest_anions'_sites": [{"what": "anion vacancy", "bonded_sites": ["Hf", "La", "Zr", "Zr"], "nearest_dopant_A": 2.0}], "effective_polar_frequency_per_cm": 269, "ions'_part_of_the_permittivity_33": {"linear": 28.2, "between fields of ±1 MV/cm": 28.5}}}, "monoclinic (P2₁/c)": {"not_found": "It relaxed to a structure nearer to the tetragonal phase. It ended 0.32 Å rms from the pure tetragonal phase, with 1 atom over 0.7 Å from its sites, and 26% of the way to the monoclinic phase."}}, "changes": {"from": "Hf0.5Zr0.5O2 with La on 6.25% of the cation sites and compensating vacancies on 1.56% of the O sites, as a (111) film at 0% biaxial strain", "the polar phase's static permittivity normal to the film": {"r²SCAN+rVV10": 4.0, "r²SCAN": 1.2, "PBEsol": 1.8, "LDA": 0.7, "methods_agree_on_the_sign": "yes"}, "the polar phase's e33, in C/m²": {"r²SCAN+rVV10": -0.76, "r²SCAN": -0.16, "PBEsol": -0.25, "LDA": -0.61, "methods_agree_on_the_sign": "yes"}, "the polar phase's d33 with its plane clamped, in pm/V": {"r²SCAN+rVV10": -11.95, "r²SCAN": -2.62, "PBEsol": -3.06, "LDA": -2.54, "methods_agree_on_the_sign": "yes"}, "the tetragonal phase's static permittivity normal to the film, with its fourfold axis at about 55° to the film's normal": {"r²SCAN+rVV10": -12.1, "r²SCAN": -10.8, "PBEsol": -12.4, "LDA": -9.0, "methods_agree_on_the_sign": "yes", "note": "In at least one method the other case's tetragonal cell is far from its pure phase."}}, "r²SCAN+rVV10_structure_of_the_polar_phase": {"cell_A": [[10.464, 0.138, 0.166], [0.113, 10.068, 0.166], [0.113, 0.138, 10.178]], "fractional_positions": {"La": "0.9950 0.0035 0.9924; 0.7491 0.5076 0.7521", "Hf": "0.9843 0.9905 0.5006; 0.0204 0.7571 0.2499; 0.9837 0.4900 0.4963; 0.0106 0.2582 0.7468; 0.7351 0.7610 0.4926; 0.7335 0.2570 0.5005; 0.5014 0.7655 0.7409; 0.5157 0.7585 0.2490; 0.4888 0.4908 0.0062; 0.4858 0.4883 0.5027; 0.5143 0.2529 0.7537; 0.2668 0.9887 0.2471; 0.2386 0.7545 0.9988; 0.2329 0.7577 0.4960; 0.2358 0.2635 0.0050", "Zr": "0.0205 0.7523 0.7473; 0.9897 0.4897 0.0006; 0.0196 0.2610 0.2569; 0.7629 0.9818 0.7440; 0.7671 0.9927 0.2562; 0.7409 0.7670 0.0203; 0.7666 0.4898 0.2494; 0.7326 0.2576 0.0046; 0.4877 0.9942 0.9960; 0.4841 0.9952 0.4966; 0.5163 0.2577 0.2536; 0.2593 0.9895 0.7491; 0.2608 0.4810 0.7450; 0.2686 0.4906 0.2523; 0.2339 0.2552 0.4987", "O": "0.8602 0.8376 0.8686; 0.8826 0.8447 0.6214; 0.8734 0.8534 0.3768; 0.8770 0.8445 0.1349; 0.9479 0.5827 0.8156; 0.8229 0.5927 0.5466; 0.9394 0.5835 0.3067; 0.8109 0.5815 0.0492; 0.8737 0.3356 0.8805; 0.8807 0.3514 0.6210; 0.8673 0.3551 0.3777; 0.8850 0.3570 0.1293; 0.9260 0.0818 0.7812; 0.8086 0.0787 0.5563; 0.9358 0.0883 0.3189; 0.8064 0.0926 0.0826; 0.6178 0.8573 0.8724; 0.6287 0.8875 0.6234; 0.6155 0.8911 0.3741; 0.6311 0.9011 0.1276; 0.5795 0.6482 0.5828; 0.6894 0.6658 0.3129; 0.5727 0.6557 0.0749; 0.6078 0.3738 0.8843; 0.6243 0.3805 0.6233; 0.6204 0.3964 0.3762; 0.6329 0.3938 0.1287; 0.6722 0.1374 0.8332; 0.5652 0.1527 0.5748; 0.6809 0.1601 0.3268; 0.5595 0.1587 0.0755; 0.3671 0.8536 0.8713; 0.3778 0.8527 0.6174; 0.3670 0.8527 0.3705; 0.3897 0.8535 0.1197; 0.4774 0.5888 0.8250; 0.3254 0.5923 0.5745; 0.4378 0.5898 0.3236; 0.3240 0.5898 0.0721; 0.3668 0.3588 0.8741; 0.3818 0.3492 0.6250; 0.3716 0.3563 0.3781; 0.3826 0.3516 0.1261; 0.4267 0.0850 0.8153; 0.3148 0.0876 0.5707; 0.4321 0.0876 0.3187; 0.3169 0.0865 0.0665; 0.1264 0.8751 0.8631; 0.1324 0.8921 0.6186; 0.1173 0.8941 0.3730; 0.1467 0.8814 0.1302; 0.2006 0.6494 0.8224; 0.0729 0.6523 0.5683; 0.1863 0.6584 0.3227; 0.0662 0.6617 0.0654; 0.1183 0.3863 0.8748; 0.1308 0.3902 0.6256; 0.1207 0.3948 0.3760; 0.1387 0.4050 0.1263; 0.1701 0.1482 0.8336; 0.0645 0.1595 0.5641; 0.1891 0.1583 0.3226; 0.0776 0.1775 0.0866"}}, "notes_on_the_results": {"doubts": ["In every method the tetragonal cell has distorted with the cell's own period, and only 23 to 46% of the Hf and Zr that could have eight bonds keep them. That can halve its permittivity."]}, "run_times": ["one phase's search with PET-MAD, and its r²SCAN+rVV10 relaxations in our DFT code, 6 runs (95 atoms): 694 to 3,458 s each on 4 vCPUs (AMD EPYC).", "one phase's r²SCAN+rVV10 relaxations in our DFT code as a clamped film, with starts and steps from PET-MAD, 2 runs (95 atoms): 265 to 475 s each on 4 vCPUs (AMD EPYC).", "one phase's r²SCAN+rVV10 relaxations in our DFT code as a clamped film, with starts and steps from PET-MAD (95 atoms): 643 s on 8 vCPUs (AMD EPYC).", "r²SCAN+rVV10 relaxations and responses to fields and strains, for 2 phases, in our DFT code (95 atoms): 4,632 s on 16 vCPUs (Intel Xeon).", "the phases relaxed again in r²SCAN, in our DFT code, with steps from PET-MAD (95 atoms): 204 s on 8 vCPUs (Intel Xeon).", "r²SCAN relaxations and responses to fields and strains, for 2 phases, in our DFT code (95 atoms): 4,670 s on 8 vCPUs (Intel Xeon).", "the phases relaxed again in PBEsol, in our DFT code, with steps from PET-MAD (95 atoms): 306 s on 8 vCPUs (AMD EPYC 9755).", "PBEsol relaxations and responses to fields and strains, for 2 phases, in our DFT code (95 atoms): 2,040 s on 8 vCPUs (AMD EPYC).", "the phases relaxed again in LDA, in our DFT code, with steps from PET-MAD (95 atoms): 163 s on 8 vCPUs (Intel Xeon).", "LDA relaxations and responses to fields and strains, for 2 phases, in our DFT code (95 atoms): 755 s on 16 vCPUs (AMD EPYC 9R45).", "HSE06 single points in our DFT code, with a search for lower electronic states (95 atoms): 1,143 s on 16 vCPUs (AMD EPYC 9755)."]}